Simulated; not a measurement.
{"formula": "NdIr4B4", "space_group": "P4_2/n", "property": "Mössbauer parameters", "of": {"nucleus": "193Ir"}, "method": {"name": "r²SCAN", "program": "our DFT code", "known_error": "These runs use's own PAW data, which differ from the ground state's."}, "notes": ["Spin–orbit coupling is left out, which can move the gradients at and beside Ir. In our tests it moved some heavy elements' by next to nothing, and Bi's in Bi₂Se₃ by over half.", "Where the asymmetry is near 1, the signs and Vzz's axis say little.", "The remaining notes are on the crystal's structure and ground state.", "Nd is calculated as trivalent, with its 4f electrons held in the core, so their moment and levels are left out. Its PAW file is pslibrary's, regenerated with an added f projector that was set by agreement with VASP.", "The ground state's values with spin–orbit coupling are our DFT code's without it, plus the changes that VASP finds in r²SCAN, since our DFT code can't add it with our PAW files that hold 4f electrons in the core."], "values": {"sites": {"Ir": {"isomer_shift_mm_per_s": 0.09, "quadrupole_splitting_mm_per_s": -1.98, "Vzz_1e21_V_per_m2": -11.6, "asymmetry": 0.84, "Vzz_axis": "towards a neighbouring B"}}}, "structure": {"origin_choice": 2, "cell": {"a": 7.668, "c": 3.962}, "sites": [["Nd", "2a", 0.25, 0.25, 0.25], ["Ir", "8g", 0.0903, 0.6409, 0.1417], ["B", "8g", 0.0288, 0.9079, 0.1429]], "relaxed_in": "r²SCAN", "starting_structure": "a measured one from the Crystallography Open Database"}, "ground_state": {"method": "r²SCAN", "program": "our DFT code", "energy_above_hull_meV_per_atom": 0, "magnetic_order_without_4f_moments": "none"}, "notes_on_the_results": {"notes": ["The parameters are for atoms at rest. Velocities are for the γ ray of 73 keV. The splitting has the sign of eQVzz, for the ground level's tabulated quadrupole moment Q of +751 mb (Stone, IAEA, INDC(NDS)-0833, 2021).", "By Löwdin's projections in our DFT code, Ir's d orbitals hold 7.84 electrons, and dxy + dx²−y² − (dxz + dyz)/2 − dz² is +0.11, with z along the axis of Vzz. These counts move charge from anions to cations, so they compare only between sites with like neighbours, and to about 0.03 electron. A positive imbalance makes Vzz more positive, but uneven p orbitals, which aren't counted, often outweigh it.", "The isomer shift is against Ir metal, from the density at the nucleus by a straight line that is fitted to the measured shifts of 7 sites. So few sites make the known error itself unsure, and five of them are complex ions, which we calculated in salts of our own choice. Any hyperfine field from the 4f moments of Nd is left out."]}, "run_times": {"this_property": ["Our DFT code, r²SCAN single point with electric field gradients (18 atoms, 784 k-points): 75 s on 4 vCPUs (Intel Xeon).", "Our DFT code, r²SCAN single point with electric field gradients on a coarser k-mesh as a check (18 atoms, 400 k-points): 43 s on 4 vCPUs (Intel Xeon).", "Our DFT code, r²SCAN single point (18 atoms, 400 k-points): 19 s on 16 vCPUs (AMD EPYC).", "Together these used 13 vCPU-minutes."]}}